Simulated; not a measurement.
{"formula": "LaRhSi", "space_group": "P2_1/c", "property": "relaxed structure and formation energy", "method": {"name": "r²SCAN", "program": "dft", "known_error": "On alloys and other crystals with few anions or none in our tests, it missed measured formation enthalpies by 0.05 eV per atom and volumes by 1.5% on average. Its competing phases and elements may have used any of our builds. Put on one zero, their energies agreed within 0.13 meV per atom in nine of ten, but about one magnetic run in fifty ended in another state."}, "notes": ["The hull is built from a list of measured and predicted phases of these elements, in the same method. Most of those were relaxed by a learned potential and then loosely by DFT, which in a few left the potential's cell as it was.", "In our tests the cohesive energies of 22 transition metals missed by 0.4 eV per atom on average, and a compound carries its elements' errors in proportion.", "The states at the Fermi level are averaged over about 0.1 eV.", "The formation energy is relative to double hcp La, fcc Rh and diamond Si."], "structure": {"cell": {"a": 6.074, "b": 6.392, "c": 7.754, "beta": 121.75}, "sites": [["La", "4e", 0.2084, 0.1353, 0.4044], ["Rh", "4e", 0.3652, 0.6069, 0.3134], ["Si", "4e", 0.272, 0.6292, 0.5754]], "relaxed_in": "r²SCAN", "before_relaxation": {"source": "a calculated one from the Alexandria database", "space_group": "P2_1/c", "cell": {"a": 6.075, "b": 6.292, "c": 7.758, "beta": 120.57}, "sites": [["La", "4e", 0.2104, 0.1363, 0.4019], ["Rh", "4e", 0.3667, 0.6033, 0.3099], ["Si", "4e", 0.2582, 0.6278, 0.5672]]}}, "values": {"formation_energy_eV_per_atom": -1.032, "energy_above_hull_meV_per_atom": 22, "cohesive_energy_eV_per_atom": 5.71, "band_gap_eV": 0.0, "states_at_fermi_level_per_eV_per_atom": 0.3, "unenhanced_sommerfeld_coefficient_mJ_per_K2_per_mol_of_atoms": 0.7, "density_g_per_cm3": 7.0, "volume_Å3_per_atom": 21.33, "magnetic_order": "none", "dimensions_of_bonding": 3, "is_polar": false, "nearest_neighbours_Å": {"Rh–Si": 2.34, "La–Rh": 2.87}, "neighbours": {"La": "6 Rh at 2.87 to 3.77 Å, 7 Si at 3.25 to 3.58 Å and 4 La (1 at 3.49, 1 at 3.94 and 2 at 4.00 Å)", "Rh": "3 Si (1 at 2.34, 1 at 2.38 and 1 at 2.42 Å), 1 Rh at 2.82 Å and 4 La at 2.87 to 3.35 Å", "Si": "3 Rh (1 at 2.34, 1 at 2.38 and 1 at 2.42 Å), 6 La at 3.25 to 3.44 Å and 1 Si at 3.31 Å [1 more La at 3.58 Å]"}, "lowest_mixture_of_other_formulas": [{"formula": "La3Rh4Si4", "space_group": "Immm", "share_of_atoms": 0.611, "formation_energy_eV_per_atom": -1.076, "structure_is_by_analogy": true}, {"formula": "La3Rh3Si2", "space_group": "Pnma", "share_of_atoms": 0.222, "formation_energy_eV_per_atom": -0.99, "structure_is_from": "the Materials Project"}, {"formula": "La3RhSi2", "space_group": "Pnma", "share_of_atoms": 0.167, "formation_energy_eV_per_atom": -0.852, "structure_is_from": "Alexandria"}], "energy_above_that_mixture_meV_per_atom": -12}, "measured": ["Measured on LaRhSi (cubic, P213): band gap 0 eV (a metal, no gap)."], "notes_on_the_results": {"notes": ["DFT reaches this structure both by itself and after a learned potential has taken the relaxation's first steps. No distortion of lower symmetry was looked for, except any that an order of spins or orbitals brings, so the crystal may be unstable against one.", "The crystal lies 22 meV per atom above another structure of this formula, one from the Materials Project in space group P2_13. That structure has a formation energy of −1.054 eV per atom and 21.8 Å³ per atom, and is listed with 12 atoms in its primitive cell. On its own mesh of k-points, that structure's gap is zero in r²SCAN. The Materials Project or the COD lists a sample in that space group.", "No lower state came from starting with parallel spins.", "It has no gap, as the valence and conduction bands overlap, by at least 0.45 eV."]}, "run_times": {"relaxation_and_ground_state": ["The learned potential PET-MAD, first guess at the structure, which DFT may not use (12 atoms): 15 s on 4 vCPUs (AMD EPYC).", "r²SCAN single point, 3 runs (12 atoms): from 16 s (120 k-points, light settings) to 17 s (36 k-points, spin-polarised) on 4 vCPUs (AMD EPYC), summing to 50 s.", "r²SCAN single point, 3 runs (12 atoms): from 8 s (120 k-points, spin-polarised, light settings) to 13 s (336 k-points) on 16 vCPUs (AMD EPYC), summing to 31 s.", "r²SCAN relaxation, 3 runs (12 atoms): from 9 s (60 k-points, 5 steps) to 32 s (160 k-points, 11 steps) on 16 vCPUs (AMD EPYC), summing to 54 s.", "r²SCAN single point with band energies, 3 runs (12 atoms, 180 k-points): from 13 s (bands at 10 k-points) to 20 s (bands at 272 k-points) on 16 vCPUs (AMD EPYC), summing to 48 s.", "Together these used 40 vCPU-minutes."]}}